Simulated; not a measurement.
{"formula": "LaPd2H3", "space_group": "Cc", "property": "orbital make-up of the electronic states", "method": {"name": "r²SCAN, with Löwdin's projections of the states", "program": "our DFT code", "known_error": "In our tests on 61 crystals, our DFT code and VASP agreed within 0.05 eV on a centre and 1 point on a share nine times in ten, but another choice of orbitals often changes a share by 10 to 60% of itself, and typically moves a centre by 0.1 eV, or by 0.3 for an early metal's d and 0.7 for a metal's p."}, "notes": ["Our DFT code projects the states on free atoms' orbitals, made orthogonal by Löwdin's method, and our own script averages over energy, so counts and shares are approximate.", "A shell's centre is the mean energy of the middle 80% of its filled states, over all its element's atoms, and its marks are the means around their 10% and 90% points. Its count includes its share of the bonds, so a formally empty shell has one too.", "Energies are from the valence-band top, and states are counted down to −12 eV, or −17 for La 5d. A shell may have gaps between its marks, so its centre is a mean and needn't be a level. Weight in a distant band can pull a mark far out, and the centre too.", "The shares of the highest filled and the lowest empty state are means over any states that are degenerate with them. Those within 0.3 eV can differ, since a flatter band nearby can outweigh that state.", "The rest of the states lies in shells that aren't named, such as most elements' outer s, or in no orbital, as between the atoms. Most metals' empty p shells aren't projected on, so their neighbours' counts and shares take in part of that weight.", "The d shell of La is wide enough to take in part of the neighbours' states, so its weight in the filled states can be too high.", "The f shell of La is empty in the free atom, so its count is mixed in from other states, and its weight in the filled states depends much on the projection.", "r²SCAN puts the empty f levels of La too low, so their share of the lowest empty states can be too high."], "caution": "The crystal's structure or ground state is in some doubt; see the notes after the results.", "values": {"filled_shells": {"La 5d": {"electrons_per_atom": 1.8, "centre_eV": -2.66, "lower_mark_eV": -6.3, "upper_mark_eV": -0.4}, "La 4f": {"electrons_per_atom": 0.2, "centre_eV": -2.03, "lower_mark_eV": -5.0, "upper_mark_eV": -0.3}, "Pd 4d": {"electrons_per_atom": 9.3, "centre_eV": -2.85, "lower_mark_eV": -5.3, "upper_mark_eV": -1.3}, "H 1s": {"electrons_per_atom": 1.2, "centre_eV": -5.06, "lower_mark_eV": -7.0, "upper_mark_eV": -0.7}}, "shares_within_0.3_eV_of_the_valence_band_top_percent": {"Pd 4d": 42, "H 1s": 25, "La 5d": 21, "La 4f": 3, "the rest": 9}, "shares_within_0.3_eV_of_the_conduction_band_bottom_percent": {"La 5d": 55, "La 4f": 12, "Pd 4d": 8, "H 1s": 4, "the rest": 21}, "shares_of_the_highest_filled_state_percent": {"Pd 4d": 43, "H 1s": 25, "La 5d": 22, "La 4f": 4, "the rest": 6}, "shares_of_the_lowest_empty_state_percent": {"La 5d": 52, "Pd 4d": 10, "La 4f": 9, "H 1s": 2, "the rest": 28}}, "structure": {"cell": {"a": 7.277, "b": 8.329, "c": 5.312, "beta": 100.07}, "sites": [["La", "4a", 0, 0.1962, 0], ["Pd", "4a", 0.179, 0.4709, 0.662], ["Pd", "4a", 0.3126, 0.0326, 0.7975], ["H", "4a", 0.1829, 0.0994, 0.4961], ["H", "4a", 0.3159, 0.4218, 0.974], ["H", "4a", 0.4449, 0.1258, 0.0837]], "relaxed_in": "r²SCAN", "starting_structure": "a calculated one from the Alexandria database"}, "ground_state": {"method": "r²SCAN", "program": "our DFT code", "energy_above_hull_meV_per_atom": 54, "magnetic_order": "none"}, "notes_on_the_results": {"notes": ["The remaining notes are on the crystal's structure and ground state.", "Started from a learned potential's guess instead, DFT relaxes the crystal into another form, with space group Imma and 13.04 Å³ per atom, which is 30 meV per atom lower, and which the energy above the hull doesn't count.", "At its size, the gap in r²SCAN is typically 20 to 40% too narrow, by our tests, and can be under half the real one."]}, "run_times": {"this_property": ["Our DFT code, r²SCAN single point with density of states (12 atoms, 5×5×5 k-mesh, 1,100-point k-mesh for the density of states): 48 s on 16 vCPUs (Intel Xeon)."]}}